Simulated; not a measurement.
{"formula": "CoFeAlS4", "space_group": "P4_122", "property": "magnetic ground state among collinear orders", "method": {"name": "r²SCAN", "program": "dft", "known_error": "On insulators without a U in our tests, it told rightly whether a magnet has a net moment or is an antiferromagnet in 124 of 135, missed measured ordered moments by 0.4 μB on average, and gave an order to 9 of 22 that really have none. Its competing phases and elements may have used any of our builds. Put on one zero, their energies agreed within 0.13 meV per atom in nine of ten, but about one magnetic run in fifty ended in another state."}, "notes": ["The moments are spins alone, and a site's is that within a sphere whose radius is about 0.4 of its atom's shortest bond.", "A label such as S2 counts that element's sites, in the structure's order.", "r²SCAN's large moments can open a gap in a chalcogenide or pnictide of Fe, Co or Ni that is really a metal, as FeSe is, though a real gap may also be over twice as wide."], "caution": "Some of these results are doubtful; see the notes after them.", "values": {"magnetic_order": "antiferromagnetic", "kind_of_order_is_decided_in_this_method": true, "net_moment_μB_per_formula_unit": 0.0, "site_moments_μB": {"Fe": [3.2, -3.2], "S2": [0.03, -0.03]}, "list_of_orders": [{"order": "the ground state's order (spins opposed in all of the Fe–Fe pairs at 4.23 Å and half at 4.24 Å)", "energy_meV_per_magnetic_atom": -31}, {"order": "spins opposed in all of the Fe–Fe pairs at 4.23 Å and none at 4.24 Å", "energy_meV_per_magnetic_atom": -30}, {"order": "spins opposed in half of the Fe–Fe pairs at 4.23 Å and half at 4.24 Å", "energy_meV_per_magnetic_atom": -21}, {"order": "spins opposed in none of the Fe–Fe pairs at 4.23 Å and half at 4.24 Å", "energy_meV_per_magnetic_atom": -16.0}, {"order": "parallel spins", "energy_meV_per_magnetic_atom": 0}]}, "structure": {"cell": {"a": 6.932, "c": 9.69}, "sites": [["Co", "4a", 0, 0.244, 0], ["Fe", "4c", 0.2494, 0.2494, 0.375], ["Al", "4b", 0.5, 0.2419, 0], ["S", "8d", 0.0182, 0.2363, 0.7643], ["S", "8d", 0.2403, 0.4728, 0.996]], "relaxed_in": "r²SCAN", "starting_structure": "a calculated one from the Open Quantum Materials Database"}, "ground_state": {"method": "r²SCAN", "program": "dft", "energy_above_hull_meV_per_atom": 15}, "notes_on_the_results": {"notes": ["By their coarse meshes of k-points, the list's energies can be several meV off.", "Spins are opposed in 3/4 of the Fe–Fe pairs at 4.23 Å. The spins form (210) layers 1.6 Å apart, two up and two down.", "This is the lowest state found from 18 collinear starts. The list's distances and energies, per Fe, are from rougher runs with fewer k-points, on the structure relaxed from parallel spins. With the two compared states relaxed and with the full k-points, this state lies 34 meV per Fe below parallel spins. The list leaves out further states, from −13.7 up. In the list, the state at 0 is a metal."]}}